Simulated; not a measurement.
{"formula": "KLaSi(CN2)4", "space_group": "P2_12_12", "property": "elastic stiffness", "method": {"name": "r²SCAN, from the stresses under strains of about 1% with the atoms relaxed, at 0 K", "program": "dft", "known_error": "In our tests of r²SCAN on semiconductors and insulators without moments, the bulk modulus was typically 6% from the measured one (167 crystals), and the shear modulus 4%, mostly too high (57)."}, "notes": ["The constants are the independent ones, in Voigt's notation, with x along a and y in the plane of a and b.", "The first three moduli are a polycrystal's, as Hill's means of Reuss's and Voigt's bounds, and they give the sound speeds and the Debye temperature. The hydrostatic bulk modulus is a single crystal's, in the limit of zero pressure. The minimum conductivity is Cahill's estimate of what vibrations alone would carry in the same solid fully disordered, at high temperature, and isn't the crystal's.", "An elastically stable crystal can still have unstable vibrations.", "The remaining notes are on the crystal's structure and ground state.", "The gap in r²SCAN is typically 20 to 30% too narrow, by our tests."], "caution": "Some of these results are doubtful; see the notes after them.", "structure": {"cell": {"a": 7.581, "b": 9.511, "c": 6.901}, "sites": [["K", "2a", 0, 0, 0.0812], ["La", "2b", 0, 0.5, 0.7409], ["Si", "2b", 0, 0.5, 0.2473], ["C", "4c", 0.1709, 0.2707, 0.3643], ["C", "4c", 0.2141, 0.7, 0.1258], ["N", "4c", 0.0999, 0.3873, 0.4059], ["N", "4c", 0.1365, 0.5858, 0.0873], ["N", "4c", 0.2106, 0.3073, 0.8462], ["N", "4c", 0.2364, 0.1604, 0.3291]], "relaxed_in": "r²SCAN", "starting_structure": "a calculated one from the Materials Project"}, "values": {"bulk_modulus_GPa": 45.1, "shear_modulus_GPa": 18.8, "young_modulus_GPa": 49.5, "poisson_ratio": 0.32, "elastically_stable": true, "elastic_constants_GPa": {"C11": 51.3, "C12": 65.4, "C13": 17.5, "C22": 135, "C23": 33.1, "C33": 77.5, "C44": 17.3, "C55": 11.3, "C66": 34.2}, "density_g_per_cm3": 2.44, "hydrostatic_bulk_modulus_GPa": 35.2, "bulk_modulus_bounds_GPa": [35.2, 55.1], "shear_modulus_bounds_GPa": [15.2, 22.4], "universal_anisotropy_index": 2.9, "bulk_over_shear_modulus": 2.4, "young_moduli_along_x_y_z_GPa": [19.5, 49.8, 69.3], "linear_compressibilities_along_x_y_z_per_TPa": [25.5, -7.52, 10.3], "longitudinal_sound_speed_km_per_s": 5.36, "transverse_sound_speed_km_per_s": 2.77, "mean_sound_speed_km_per_s": 3.1, "debye_temperature_K": 362, "minimum_lattice_thermal_conductivity_W_per_m_K": 0.93}, "ground_state": {"method": "r²SCAN", "program": "dft", "energy_above_hull_meV_per_atom": 27, "magnetic_order": "none"}, "notes_on_the_results": {"notes": ["The crystal is so anisotropic that its polycrystal's moduli are only a rough guide."]}, "run_times": {"this_property": ["r²SCAN relaxation in a fixed cell for the elastic constants, 7 runs (30 atoms, 36 k-points): from 16 s (3 steps) to 41 s (6 steps) on 16 vCPUs (AMD EPYC), summing to 3.9 min."]}}